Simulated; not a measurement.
{"formula": "SrAl4", "space_group": "I4/mmm", "property": "dilute substitutional solute", "of": {"solute": "Cu"}, "method": {"name": "r²SCAN supercell, relaxed in a fixed cell and corrected for its strain", "program": "dft", "known_error": "In pure non-magnetic metals, plain r²SCAN missed 22 measured heats of solution by 0.13 eV on average and up to 0.5, 32 changes of volume by 0.6 Å³ and up to 3.8, with transition metals' the worst, and 18 bindings with a vacancy by 0.07 eV and up to 0.2, and all three heats at saturation were 0.3 to 0.7 eV too high; no compound was checked."}, "notes": ["One atom of Cu took the place of one of Al or Sr in a supercell of 50 atoms that repeats every 10.0 Å, and the atoms were relaxed in the fixed cell. Each of three unlike sites was calculated.", "Only the kinds of vacancy beside the solute were calculated, and the host's commonest may be another.", "An element's sites are numbered in the order in which the structure lists them."], "structure": {"cell": {"a": 4.455, "c": 11.208}, "sites": [["Sr", "2a", 0, 0, 0], ["Al", "4d", 0, 0.5, 0.25], ["Al", "4e", 0, 0, 0.3833]], "relaxed_in": "r²SCAN", "starting_structure": "a calculated one from the Materials Project"}, "values": {"replaces": "Al", "site": ["Al", "4e", 0, 0, 0.3833], "heat_of_solution_from_its_element_eV": -0.62, "chemical_potential_of_the_replaced_atom_for_that_heat_from_its_element_eV": -0.2, "heat_of_solution_at_saturation_eV": -0.08, "change_of_volume_Å3_per_solute_atom": -11.1, "strongest_binding_with_a_neighbouring_vacancy_eV": -0.21, "that_vacancy_is_of": "Al"}, "ground_state": {"method": "r²SCAN", "program": "dft", "energy_above_hull_meV_per_atom": 0, "magnetic_order": "none"}, "notes_on_the_results": {"notes": ["Its heat of solution on Al2 is −0.62 eV, counted from fcc Cu (space group Fm-3m), so dissolving it gives off heat. That is for the growth of the host that favours the solute most, with a chemical potential, counted from the element at 0 K, of −0.20 eV for Al, in equilibrium with solid SrAl₂ from the Materials Project. The heat would be −0.27 eV on Al1 and 1.57 eV on Sr, in the growth that favours each. So those differences needn't be site preferences. The Cu prefers the site of Al2 to that of Sr by 3.00 eV where the host is grown poorest in Al, and the site of Al2 to that of Sr by 1.99 eV where it is poorest in Sr. At saturation the heat on Al2 is −0.08 eV, with chemical potentials, counted from the elements at 0 K, of −0.54 eV for Cu and −0.20 eV for Al, in equilibrium with solid SrCu₂Al₅ from Alexandria and solid SrAl₂ from the Materials Project. That heat depends on how stable solid SrCu₂Al₅ really is, for which only a predicted structure was used. With little or no cost even then, it may dissolve far beyond the dilute limit, or form a compound that isn't listed.", "With the Cu on Al2, relaxing moves the nearest atoms: 5 Al by 0.17 Å inwards. The Cu stays on the site, and as nearest neighbours has 5 Al at 2.45 to 2.51 Å. By the cell's stress and the host's bulk modulus, each atom of Cu would shrink the crystal by 11.1 Å³, or 50% of a mean atom's volume. For the fixed cell's strain, 0.01 eV has been taken off its energy there. The Cu has next to no moment.", "On Al1 the Cu would change the volume by −9.8 Å³, and has 8 Al at 2.55 to 3.14 Å. On Sr it would change the volume by −5.7 Å³, ends 1.77 Å off the site, and has 6 Al at 2.58 to 2.79 Å and 1 Sr at 2.89 Å.", "Its binding energy with a vacancy of Al2 at 2.62 Å is −0.21 eV, so they repel. There the Cu, which is on Al2, moves 0.36 Å away from the empty site. With other neighbours it is −0.24 eV for Al1 at 2.68 Å. Each is counted from the solute and the vacancy in cells of their own, with every cell corrected for its strain. A lone vacancy takes 0.88 eV on Al2 and 0.92 eV on Al1, in the growth for which the heat of solution is given.", "No site between the atoms was calculated. Each cell was relaxed again after the Cu, or a lone vacancy's neighbour, had been pushed 0.3 Å off its place, so that no symmetry could hold it. That lowered the cell's energy by 1.38 eV for the lone Cu on Sr, and the results above are for that form. A lower form may still have been missed. Zero-point motion and the entropy of vibrations are left out."]}, "run_times": {"this_property": ["Choice of a supercell: 3 s on 16 vCPUs (AMD EPYC).", "r²SCAN single point (5 atoms, 1,440 k-points): 14 s on 16 vCPUs (AMD EPYC).", "r²SCAN single point, 17 runs: from 13 s (5 atoms, 1,440 k-points) to 3.2 min (49 atoms, 144 k-points) on 16 vCPUs, summing to 29 min.", "r²SCAN relaxation in a fixed cell, 22 runs (18 k-points): from 24 s (50 atoms, 4 steps) to 77 s (50 atoms, 12 steps) on 16 vCPUs, summing to 15 min.", "Together these used 12 vCPU-hours.", "Its runs, timed or not, include those on the perfect crystal, but not any shared ones behind its elements' energies and its competing phases."]}}